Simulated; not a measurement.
{"formula": "CaCu8Sn3", "space_group": "P3m1", "property": "orbital make-up of the electronic states", "method": {"name": "r²SCAN, with Löwdin's projections of the states", "program": "our DFT code", "known_error": "In our tests on 61 crystals, our DFT code and VASP agreed within 0.05 eV on a centre and 1 point on a share nine times in ten, but another choice of orbitals often changes a share by 10 to 60% of itself, and typically moves a centre by 0.1 eV, or by 0.3 for an early metal's d and 0.7 for a metal's p."}, "notes": ["Our DFT code projects the states on free atoms' orbitals, made orthogonal by Löwdin's method, and our own script averages over energy, so counts and shares are approximate.", "A shell's centre is the mean energy of the middle 80% of its filled states, over all its element's atoms, and its marks are the means around their 10% and 90% points. Its count includes its share of the bonds, so a formally empty shell has one too.", "Energies are from the Fermi level, and states are counted down to −12 eV, or −17 for Sn 5s and Sn 5p. A shell may have gaps between its marks, so its centre is a mean and needn't be a level. Weight in a distant band can pull a mark far out, and the centre too.", "Densities of states are of both spins, and are converged to about 5%, except beside narrow peaks and in dips. Those at the Fermi level are averaged over about 0.1 eV, so beside a steep edge they take in its tail.", "The rest of the states lies in shells that aren't named, such as most elements' outer s, or in no orbital, as between the atoms. Most metals' empty p shells aren't projected on, so their neighbours' counts and shares take in part of that weight.", "The empty d shell of Ca is projected on for the shares, and not for the counts.", "The d shell of Ca is wide enough to take in part of the neighbours' states, so its weight at the Fermi level can be too high.", "These states are calculated without spin–orbit coupling, which would split Sn 5p.", "The remaining notes are on the crystal's structure and ground state.", "r²SCAN puts grey tin, the reference for Sn, about 0.1 eV per atom too far below white tin, the metal (against the real difference in Mehl et al., arXiv:2010.07168). So a metal's formation energy can be about 0.1 eV too high for each Sn atom, as our fit to measured intermetallics also finds, with a wide scatter. That changes its energy above the hull only where elemental Sn is a competing phase."], "structure": {"cell": {"a": 5.081, "c": 8.307}, "sites": [["Ca", "1a", 0, 0, 0], ["Cu", "1b", "1/3", "2/3", 0.0687], ["Cu", "1b", "1/3", "2/3", 0.5651], ["Cu", "3d", 0.1661, 0.8339, 0.3222], ["Cu", "3d", 0.5, 0.5, 0.8097], ["Sn", "1a", 0, 0, 0.6247], ["Sn", "1c", "2/3", "1/3", 0.1224], ["Sn", "1c", "2/3", "1/3", 0.5066]], "relaxed_in": "r²SCAN", "starting_structure": "a calculated one from the Alexandria database"}, "values": {"filled_shells": {"Cu 3d": {"electrons_per_atom": 9.8, "centre_eV": -3.25, "lower_mark_eV": -4.4, "upper_mark_eV": -2.2}, "Sn 5s": {"electrons_per_atom": 1.6, "centre_eV": -7.31, "lower_mark_eV": -10.6, "upper_mark_eV": -1.6}, "Sn 5p": {"electrons_per_atom": 3.1, "centre_eV": -3.85, "lower_mark_eV": -7.7, "upper_mark_eV": -0.8}}, "states_at_the_fermi_level_per_eV_per_atom": 0.28, "mean_states_per_eV_per_atom_in_ranges_from_the_fermi_level": {"−1.5 to 0 eV": 0.36, "−0.3 to 0 eV": 0.23, "0 to 0.3 eV": 0.33, "0 to 1.5 eV": 0.32}, "shares_at_the_fermi_level_percent": {"Sn 5p": 33, "Cu 3d": 18, "Ca 3d": 8, "Sn 5s": 8, "the rest": 33}, "states_at_the_fermi_level_per_eV_per_atom_of_its_element": {"Ca 3d": 0.29, "Cu 3d": 0.075, "Sn 5s": 0.095, "Sn 5p": 0.38}}, "ground_state": {"method": "r²SCAN", "program": "our DFT code", "energy_above_hull_meV_per_atom": 126, "magnetic_order": "none"}, "notes_on_the_results": {"notes": ["Within 1.5 eV of the Fermi level the density of states, per eV and atom and averaged over about 0.1 eV, is highest (0.62) at the lower end of that range. Within 1.5 eV of the Fermi level it is lowest (0.21) at −0.25 eV."]}, "run_times": {"this_property": ["Our DFT code, r²SCAN single point with density of states, 2 runs (12 atoms, 320 k-points, 1,800-point k-mesh for the density of states): 38 to 91 s each on 16 vCPUs.", "Of these, the runs added for the analysis of the shells (methods run: r²SCAN) used 10 vCPU-minutes.", "Of these, the runs added for the analysis of the Fermi level (methods run: r²SCAN) used 24 vCPU-minutes.", "A calculation may also rest on runs that weren't added for it."]}}